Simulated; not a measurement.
{"material": "amorphous SiO₂/largely crystalline HfO₂ with an oxide layer of 75% Ca and 25% Li", "family": "dipole layers between amorphous silica and largely crystalline hafnia", "design": {"dopant": "Ca", "codopant": "Li", "share": 25}, "added_cations_1e14_per_cm2": {"Ca": 5.44, "Li": 1.81}, "method": "Learned potentials made this structure. NEP89 quenched the two films, and PET-MAD relaxed them, and then, with every mass set to 25 u, melted the middle of the stack at 5000 K, held it at 3200 K for 4.5 ps, cooled it to 1400 K in 9 ps and then to 100 K, and relaxed it. r²SCAN at 500 eV (PAW, Γ point, dipole correction) then relaxed it for up to 12 steps, towards 0.12 eV/Å. Atoms tagged 0 stayed where the potentials put them, and those tagged 2 moved as one body. The undoped stacks' and crystalline oxides' values were calculated beforehand in the DFT code, with the same PAW files. A threshold shift is the vacuum step of a blank, which is the same stack with a layer of HfO₂, less this stack's.", "check_against_measurements": "This method missed its check: for six elements, differences between mean shifts were 0.32 V off, where 0.25 was allowed and predicting no change gives 0.44. That supports a large change's direction, and not its size. The other quantities are unchecked. No measured shift was compared for Ca. No measured shift was compared for Li.", "limits": "There is no silicon channel, gate metal or fixed charge, and the layer was put at the interface by hand. The potentials have no explicit long-range electrostatics. PET-MAD's energies favour large dipoles more than r²SCAN's do, so it probably exaggerates differences between layers. The slab's free faces can set its gap. The melt's height is fixed by an assumed volume for each oxide, which the added thickness mostly repeats.", "note": "This is one small glass. Its step scatters from glass to glass by 0.6 to 1.2 V, depending on the layer, so only the mean of many is a prediction. A state's shares are as the DFT code divides it among the atoms, and another division would give other shares.", "zero_of_the_shifts": "The blank only adds HfO₂ to HfO₂, which should shift nothing, yet its vacuum step lies 0.26 ± 0.05 V from that of the stack with no layer, for an unknown cause. So the zero of these shifts is unsure by about that much, and those from the blank were mostly more negative than the measured ones.", "threshold_shift_of_all_cells_V": {"mean": -0.834, "standard_error": 0.082, "cells": 124, "mean_from_the_stack_with_no_layer": -0.563}, "r2SCAN": {"vacuum_step_hafnia_less_silica_eV": -0.064, "slab_gap_eV": 3.918, "highest_filled_state_shares": {"Si": 0.0, "O": 0.95, "Hf": 0.05, "Ca": 0.0, "Li": 0.0}, "lowest_empty_state_shares": {"Si": 0.2, "O": 0.67, "Hf": 0.01, "Ca": 0.1, "Li": 0.02}, "threshold_shift_V": -2.338, "largest_force_left_eV_per_angstrom": 0.064, "dopants": {"Ca": {"effective_coordination_number": 4.96, "oxygen_bond_angstrom": 2.365, "share_of_its_oxygens_on_Si": 0.7, "share_of_its_oxygens_on_Hf": 0.61}, "Li": {"effective_coordination_number": 2.49, "oxygen_bond_angstrom": 1.902, "share_of_its_oxygens_on_Si": 0.6, "share_of_its_oxygens_on_Hf": 0.8}}, "Si_O_Si_bridges": 39, "oxygens_on_one_Si": 18, "O_O_bonds": 0}, "structure_from_the_learned_potentials": {"cell_angstrom": [10.5, 10.5, 28.0], "elements": "Si O O O O O Si Si Si O O Si O O O O Si O Si O O Si Si O O O Si O O Si O O Si Si O Si O Si O O Si Si Si O O O O O Si O O O O O O O O O Si O O O Si O Si O Si O O O Si O Hf Hf Hf O O O O O O O O O O O O Hf Hf Hf O O Hf Hf Hf O Hf Hf O Hf Hf O O O O O Hf O O O Hf Hf O Hf O O O Hf O Hf O O O O O O O O Hf O O O O O O Hf Hf Hf O Hf O O O O Ca O Ca O Ca O Ca O Li Ca Ca Li O O O", "tags": "111000101110100101011000000101000111100011001001010100101011011010010101222211222112211111121122212121211122111121112212211112222212212122211122111111111111111", "positions_angstrom": [[0.448, 4.615, 10.35], [9.364, 4.977, 9.724], [7.862, 10.272, 9.878], [1.648, 9.165, 5.547], [3.771, 7.743, 5.169], [7.476, 1.032, 5.81], [2.029, 2.25, 11.602], [8.667, 5.42, 8.223], [5.729, 3.472, 15.273], [3.2, 2.281, 10.466], [5.41, 3.574, 11.182], [5.131, 8.196, 5.956], [3.215, 8.518, 14.784], [7.151, 5.95, 8.103], [3.136, 3.356, 7.112], [4.276, 1.721, 17.376], [9.757, 3.975, 6.201], [0.878, 5.878, 11.258], [4.71, 3.02, 7.085], [1.591, 4.474, 9.184], [0.688, 3.202, 11.182], [0.182, 9.459, 6.163], [2.316, 7.725, 5.866], [6.136, 0.165, 7.832], [9.752, 8.157, 5.826], [8.655, 4.036, 7.39], [6.038, 0.501, 6.273], [4.27, 9.161, 12.047], [9.465, 2.635, 5.396], [1.299, 6.639, 12.715], [4.958, 1.707, 6.146], [1.26, 6.576, 5.446], [10.224, 6.617, 6.011], [4.689, 8.087, 10.948], [4.111, 0.756, 13.617], [4.837, 2.431, 10.215], [8.48, 8.458, 14.107], [5.891, 5.716, 7.115], [1.317, 1.88, 8.414], [0.708, 3.971, 6.918], [6.306, 10.312, 9.447], [3.29, 2.021, 14.205], [0.189, 0.71, 8.573], [9.818, 6.382, 7.582], [8.683, 0.581, 12.326], [0.458, 9.828, 7.739], [9.933, 0.17, 5.447], [5.77, 8.842, 9.945], [9.016, 1.282, 6.164], [2.272, 5.805, 13.662], [6.062, 6.858, 5.94], [10.343, 0.292, 10.092], [9.345, 1.273, 7.784], [4.539, 5.926, 8.006], [3.458, 7.723, 9.808], [2.402, 7.455, 7.476], [9.381, 8.682, 11.493], [9.585, 5.311, 5.273], [4.389, 8.684, 15.903], [2.67, 2.961, 12.943], [4.741, 8.423, 7.527], [5.117, 6.638, 11.49], [9.012, 7.678, 12.776], [5.104, 2.772, 8.629], [9.047, 10.242, 11.014], [5.697, 9.625, 5.45], [1.774, 3.389, 7.983], [8.02, 6.522, 12.362], [5.662, 4.224, 6.515], [1.608, 0.803, 12.163], [3.788, 7.325, 8.282], [5.549, 0.957, 10.341], [4.365, 4.7, 22.391], [7.865, 9.952, 22.409], [6.115, 2.035, 21.294], [7.865, 0.92, 21.017], [6.173, 7.653, 19.103], [6.356, 1.934, 15.108], [6.117, 8.658, 22.778], [4.366, 3.446, 20.806], [7.869, 8.701, 20.824], [5.795, 4.971, 19.053], [6.165, 2.293, 19.105], [6.113, 5.847, 22.824], [6.112, 0.601, 22.83], [7.934, 5.352, 17.037], [8.535, 7.913, 16.85], [4.382, 3.389, 18.622], [2.633, 9.65, 13.226], [4.497, 6.538, 18.556], [8.091, 2.392, 17.279], [4.365, 0.919, 21.009], [7.944, 8.668, 18.66], [0.647, 3.474, 18.675], [4.365, 9.954, 22.406], [0.865, 0.92, 21.01], [0.865, 4.701, 22.396], [7.567, 3.984, 18.54], [4.368, 8.699, 20.822], [6.309, 1.41, 17.149], [7.864, 4.699, 22.394], [3.902, 9.73, 17.028], [2.615, 0.604, 22.827], [2.171, 1.395, 15.166], [9.658, 9.854, 18.862], [0.701, 4.844, 17.155], [2.617, 7.289, 21.303], [9.612, 3.408, 22.77], [9.682, 7.388, 19.175], [0.779, 10.005, 16.931], [2.424, 0.839, 17.3], [0.97, 8.773, 18.63], [9.618, 8.66, 22.78], [10.06, 8.92, 15.507], [9.71, 2.137, 19.246], [9.446, 4.693, 19.011], [7.866, 6.175, 21.011], [9.614, 2.038, 21.298], [5.827, 8.98, 15.233], [9.617, 7.291, 21.304], [2.617, 5.848, 22.824], [2.242, 10.259, 18.98], [0.738, 9.584, 14.084], [0.636, 7.516, 16.794], [0.7, 2.048, 17.241], [2.616, 3.408, 22.762], [0.861, 3.447, 20.812], [9.616, 0.603, 22.831], [2.615, 2.037, 21.292], [7.865, 3.448, 20.809], [9.172, 0.229, 15.653], [9.615, 5.848, 22.824], [0.867, 6.172, 21.01], [2.712, 7.456, 19.117], [0.866, 8.698, 20.822], [9.545, 0.902, 17.57], [0.865, 9.954, 22.405], [6.116, 7.29, 21.302], [6.114, 3.406, 22.763], [9.69, 6.123, 17.565], [7.279, 10.352, 17.863], [2.531, 2.512, 19.076], [4.367, 6.173, 21.005], [2.615, 8.66, 22.776], [10.343, 1.109, 13.837], [4.528, 7.158, 16.621], [6.986, 6.862, 15.332], [10.379, 6.967, 13.446], [6.431, 0.018, 13.678], [5.83, 3.623, 16.903], [4.238, 4.867, 12.899], [3.414, 4.969, 17.895], [3.952, 9.57, 19.169], [6.863, 5.364, 11.038], [2.299, 6.042, 16.045], [1.574, 7.884, 10.339], [6.115, 4.767, 14.413], [1.914, 8.023, 12.143], [4.128, 3.267, 14.867]]}, "structure_after_r2SCAN": {"cell_angstrom": [10.5, 10.5, 28.0], "elements": "Si O O O O O Si Si Si O O Si O O O O Si O Si O O Si Si O O O Si O O Si O O Si Si O Si O Si O O Si Si Si O O O O O Si O O O O O O O O O Si O O O Si O Si O Si O O O Si O Hf Hf Hf O O O O O O O O O O O O Hf Hf Hf O O Hf Hf Hf O Hf Hf O Hf Hf O O O O O Hf O O O Hf Hf O Hf O O O Hf O Hf O O O O O O O O Hf O O O O O O Hf Hf Hf O Hf O O O O Ca O Ca O Ca O Ca O Li Ca Ca Li O O O", "tags": "111000101110100101011000000101000111100011001001010100101011011010010101222211222112211111121122212121211122111121112212211112222212212122211122111111111111111", "positions_angstrom": [[0.436, 4.743, 10.263], [9.365, 5.039, 9.712], [7.834, 10.453, 9.806], [1.648, 9.165, 5.547], [3.771, 7.743, 5.169], [7.476, 1.032, 5.81], [1.978, 2.426, 11.398], [8.667, 5.42, 8.223], [5.697, 3.86, 14.91], [3.153, 2.433, 10.282], [5.36, 3.573, 11.207], [5.131, 8.196, 5.956], [3.142, 8.975, 14.7], [7.151, 5.95, 8.103], [3.136, 3.356, 7.112], [4.192, 2.37, 17.035], [9.757, 3.975, 6.201], [0.884, 6.013, 11.15], [4.71, 3.02, 7.085], [1.604, 4.542, 9.131], [0.586, 3.301, 11.047], [0.182, 9.459, 6.163], [2.316, 7.725, 5.866], [6.136, 0.165, 7.832], [9.752, 8.157, 5.826], [8.655, 4.036, 7.39], [6.038, 0.501, 6.273], [4.23, 9.208, 11.972], [9.465, 2.635, 5.396], [1.213, 6.929, 12.537], [4.958, 1.707, 6.146], [1.26, 6.576, 5.446], [10.224, 6.617, 6.011], [4.722, 8.133, 10.911], [4.07, 1.067, 13.325], [4.811, 2.474, 10.198], [8.508, 8.963, 13.958], [5.891, 5.716, 7.115], [1.317, 1.88, 8.414], [0.708, 3.971, 6.918], [6.273, 10.371, 9.44], [3.277, 2.333, 13.933], [0.189, 0.71, 8.573], [9.818, 6.382, 7.582], [8.664, 0.869, 12.174], [0.458, 9.828, 7.739], [9.933, 0.17, 5.447], [5.808, 8.889, 9.927], [9.016, 1.282, 6.164], [2.229, 6.191, 13.514], [6.062, 6.858, 5.94], [10.35, 0.341, 10.078], [9.345, 1.273, 7.784], [4.539, 5.926, 8.006], [3.472, 7.765, 9.789], [2.402, 7.455, 7.476], [9.257, 8.857, 11.374], [9.585, 5.311, 5.273], [4.436, 9.217, 15.674], [2.547, 3.227, 12.701], [4.741, 8.423, 7.527], [5.146, 6.684, 11.425], [8.947, 8.003, 12.74], [5.104, 2.772, 8.629], [8.997, 10.418, 10.94], [5.697, 9.625, 5.45], [1.774, 3.389, 7.983], [7.814, 6.914, 12.604], [5.662, 4.224, 6.515], [1.607, 0.983, 11.946], [3.788, 7.325, 8.282], [5.461, 0.972, 10.347], [4.321, 5.369, 22.066], [7.821, 10.621, 22.085], [6.07, 2.704, 20.97], [7.821, 1.589, 20.692], [6.128, 8.271, 18.804], [6.321, 2.335, 14.827], [6.072, 9.327, 22.454], [4.322, 4.116, 20.482], [7.824, 9.371, 20.499], [5.785, 5.553, 18.685], [6.112, 2.895, 18.775], [6.068, 6.516, 22.499], [6.067, 1.27, 22.506], [7.934, 5.872, 16.673], [8.47, 8.458, 16.574], [4.34, 4.004, 18.285], [2.6, 9.908, 13.02], [4.48, 7.117, 18.308], [7.994, 2.944, 16.954], [4.321, 1.588, 20.684], [7.904, 9.262, 18.364], [0.628, 4.114, 18.352], [4.32, 10.623, 22.081], [0.82, 1.59, 20.685], [0.82, 5.37, 22.072], [7.563, 4.544, 18.214], [4.323, 9.368, 20.498], [6.209, 1.933, 16.894], [7.819, 5.368, 22.07], [4.1, 10.366, 16.759], [2.571, 1.273, 22.502], [2.148, 1.771, 14.908], [9.601, 10.485, 18.536], [0.669, 5.466, 16.846], [2.572, 7.959, 20.979], [9.567, 4.077, 22.445], [9.64, 8.019, 18.868], [0.761, 10.616, 16.671], [2.38, 1.46, 17.052], [0.939, 9.387, 18.351], [9.574, 9.329, 22.455], [10.007, 9.489, 15.346], [9.635, 2.818, 18.903], [9.41, 5.332, 18.712], [7.821, 6.844, 20.686], [9.57, 2.707, 20.974], [5.815, 9.404, 14.872], [9.572, 7.96, 20.98], [2.572, 6.517, 22.5], [2.265, 10.845, 18.68], [0.703, 9.927, 13.862], [0.6, 8.125, 16.558], [0.668, 2.672, 16.925], [2.572, 4.077, 22.437], [0.816, 4.117, 20.488], [9.572, 1.272, 22.506], [2.571, 2.706, 20.968], [7.82, 4.117, 20.485], [9.174, 0.832, 15.354], [9.57, 6.517, 22.5], [0.822, 6.842, 20.686], [2.674, 8.087, 18.789], [0.821, 9.367, 20.498], [9.494, 1.539, 17.269], [0.821, 10.624, 22.081], [6.071, 7.959, 20.978], [6.07, 4.075, 22.439], [9.64, 6.714, 17.265], [7.225, 10.904, 17.529], [2.482, 3.12, 18.762], [4.322, 6.842, 20.681], [2.571, 9.329, 22.452], [10.406, 1.523, 13.578], [4.575, 7.705, 16.386], [6.956, 7.329, 15.006], [10.295, 7.199, 13.275], [6.526, 0.445, 13.453], [5.762, 4.197, 16.497], [3.992, 5.107, 12.628], [3.345, 5.582, 17.629], [3.949, 10.097, 18.782], [6.881, 5.25, 11.703], [2.292, 6.714, 15.813], [1.578, 8.133, 10.114], [6.128, 5.027, 13.894], [1.758, 8.316, 11.922], [4.108, 3.625, 14.494]]}, "run_times": ["melt and quench of 2 cells with the learned potential PET-MAD, 64 runs (159 atoms): 1,928 to 5,851 s each on 4 vCPUs (AMD EPYC, Intel Xeon).", "r²SCAN relaxation, 124 runs (159 atoms): 124 to 1,254 s each on 16 vCPUs (AMD EPYC, Intel Xeon).", "HSE06 single point, 4 runs (159 atoms): 362 to 1,818 s each on 16 vCPUs (AMD EPYC, Intel Xeon)."]}